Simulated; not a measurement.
{"formula": "AmSiF7", "space_group": "P2_1", "property": "band gap", "method": {"name": "HSE06, without phonons or spin–orbit coupling", "program": "our DFT code", "known_error": "We have no test on such magnets, and in our tests on four magnetic dioxides of actinides HSE06 missed the measured gap by 0.3 eV on average."}, "notes": ["With americium this gap may depend on the code: in our one test, of its diiodide, VASP's was 0.4 eV narrower than our DFT code's.", "HSE06 with spin–orbit coupling isn't set up here for magnets.", "Spin–orbit coupling, which is left out, splits a partly filled f shell, and may change this gap markedly.", "The remaining notes are on the crystal's structure and ground state.", "Nearly all the compounds of Am from which the hull is built are copies of like elements' compounds, so a missing competing phase is likelier than usual.", "A partly filled 5f shell has several states in r²SCAN, and a calculation can end in one that is up to 0.1 eV per atom above the lowest, with another gap and another ranking of the magnetic orders. In our tests against measurement, r²SCAN bound trivalent americium too weakly, by about 0.8 eV for each Am atom, and tetravalent by 0.4. So it can make americium divalent where it really isn't.", "The ground state's moments on americium are the spins alone, without the orbital moments that spin–orbit coupling brings. In trivalent americium, the usual kind, the orbital moment cancels the spin, so americium may really have no moment.", "r²SCAN puts the filled 5f levels of americium too high and the empty ones too low, so the real gap may be much wider than r²SCAN's, as it was by 1.5 to 2 eV in our tests of three dioxides.", "The ground state's two gaps alone don't show whether spin–orbit coupling has inverted the bands.", "r²SCAN can choose the wrong magnetic order, or give one to a crystal that really has none."], "caution": "The crystal's structure or ground state is in some doubt; see the notes after the results.", "values": {"band_gap_eV": 3.71, "gap_type": "direct", "valence_top_at": "Γ", "conduction_bottom_at": "Γ", "least_direct_gap_eV": 3.71, "band_gap_with_spin_orbit_eV": null}, "structure": {"cell": {"a": 6.046, "b": 5.108, "c": 7.857, "beta": 101.75}, "sites": [["Am", "2a", 0.1633, 0, 0.1884], ["Si", "2a", 0.3067, 0.0153, 0.7188], ["F", "2a", 0.1069, 0.7827, 0.7146], ["F", "2a", 0.1041, 0.588, 0.0543], ["F", "2a", 0.1039, 0.2492, 0.6948], ["F", "2a", 0.2713, -0.0011, 0.5002], ["F", "2a", 0.3428, 0.0353, 0.938], ["F", "2a", 0.4976, 0.751, 0.2773], ["F", "2a", 0.4881, 0.2871, 0.2615]], "relaxed_in": "r²SCAN", "starting_structure": "a guess, made by putting other elements into another crystal's structure, with its cell estimated from like compounds, by learned potentials and a fit to DFT's volumes"}, "ground_state": {"method": "r²SCAN", "program": "our DFT code", "energy_above_hull_meV_per_atom": 0, "band_gap_eV": 0.79, "band_gap_with_spin_orbit_eV": 0.48, "magnetic_order": "ferromagnetic", "kind_of_order_is_decided_in_this_method": false}, "notes_on_the_results": {"notes": ["Both edges belong to the majority spin.", "The remaining notes are on the crystal's structure and ground state.", "The magnetic order is undecided, since the lowest states are too close to rank with confidence."]}, "run_times": {"this_property": ["Our DFT code, HSE06 single point with band energies, 2 runs (18 atoms, 36 k-points, bands at 6 k-points, spin-polarised): 8.2 to 10 min each on 16 vCPUs (Intel Xeon).", "Our DFT code, PBEsol+U single point, 2 runs (18 atoms, 12 k-points, spin-polarised): 28 to 49 s each on 4 vCPUs (Intel Xeon).", "Our DFT code, PBEsol+U search for the lowest filling of the orbitals (18 atoms, 12 k-points, spin-polarised, light settings): 2.1 min on 4 vCPUs (Intel Xeon).", "Together these used 5.2 vCPU-hours."]}}